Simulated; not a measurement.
{"formula": "Na3IrH6", "space_group": "Pnma", "property": "Bader charges", "method": {"name": "r²SCAN, with Bader's analysis of the density", "program": "our DFT code", "known_error": "In our tests on over 100 crystals, our DFT code's and VASP's mean charges of an element differed by 0.01 e in the median, and by about 0.3 e at most, in perchlorates, where our DFT code's match a calculation with all the electrons."}, "notes": ["A Bader charge is not an oxidation state: in a salt it's usually smaller, and in an alloy it also counts how the atoms share the space.", "Our own script averages the atoms' charges, and gives any maximum of the density on a bond between two like atoms of a non-metal or metalloid to those atoms.", "The values leave out spin–orbit coupling.", "The remaining notes are on the crystal's structure and ground state.", "The gap in r²SCAN is typically 20 to 30% too narrow, by our tests.", "With spin–orbit coupling a gap in r²SCAN is usually too narrow, so it needn't be nearer the real one than the gap without."], "structure": {"cell": {"a": 9.28, "b": 5.207, "c": 9.539}, "sites": [["Na", "4c", 0.0447, 0.25, 0.1279], ["Na", "4c", 0.2209, 0.25, 0.7489], ["Na", "4c", 0.3965, 0.25, 0.033], ["Ir", "4c", 0.2212, 0.25, 0.4004], ["H", "4c", 0.1245, 0.25, 0.5463], ["H", "4c", 0.3131, 0.25, 0.2504], ["H", "8d", 0.1084, 0.0293, 0.3373], ["H", "8d", 0.1693, 0.5219, 0.965]], "relaxed_in": "r²SCAN", "starting_structure": "a calculated one from the Materials Project"}, "values": {"mean_charges_e": {"Na": 0.85, "Ir": 0.02, "H": -0.43}, "mean_basin_volumes_Å3": {"Na": 9.7, "Ir": 21.5, "H": 10.7}}, "ground_state": {"method": "r²SCAN", "program": "our DFT code", "energy_above_hull_meV_per_atom": 0, "magnetic_order": "none"}, "run_times": {"this_property": ["Our DFT code, r²SCAN single point with Bader charges (40 atoms, 90 k-points): 13 s on 16 vCPUs (AMD EPYC)."]}}